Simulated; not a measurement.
{"formula": "Ba4Ta2O9", "space_group": "P6_3/m", "property": "point defect", "of": {"defect": "Mo on Ta's site"}, "method": {"name": "r²SCAN supercell at one k-point, searched from several starting structures in PBEsol, corrected for its size, and set against HSE06's band edges", "program": "VASP 6.6.1, with our DFT code for the band edges and the permittivity, and pydefect 0.10.1 for the correction", "known_error": "Twenty donors' levels were 0.15 eV from measured ones on average, but the seven deeper than 0.1 eV were 0.4 off and the worst 1.4; formation energies were 0.5 eV off for Schottky and Frenkel pairs, nearly all in halides, and a like calculation of neutral oxygen vacancies was 0.8 eV off."}, "notes": ["Charges from +1 to −3 were calculated, in a supercell of 90 atoms whose images lie 10.6 Å apart. There, at one mean-value k-point, away from Γ, VASP relaxed 21 defect structures with PBEsol, and then, with r²SCAN, the best at each charge that the defect held. A relaxation stops, often at its first step in the second functional, once it is predicted to gain under 4 meV more in the first or 8 meV in the second, and that gain is counted. One that runs out of steps may have up to 50 meV left. The size correction (after Kumagai and Oba) uses a static permittivity of 13.6 to 18.7 by axis.", "The remaining notes are on the crystal's structure and ground state.", "In a wide-gap oxide of Ti, V, Nb, Ta, Mo or W, the gap in r²SCAN is typically 0 to 15% below the measured edge of absorption, by our tests."], "caution": "Some of these results are doubtful; see the notes after them.", "values": {"host_band_gap_eV": 5.59, "stable_charges": [1, 0, -1, -2, -3], "transition_levels": [{"charges": "+1/0", "above_valence_band_eV": 3.48, "below_conduction_band_eV": 2.1}, {"charges": "0/-1", "above_valence_band_eV": 4.32, "below_conduction_band_eV": 1.27}, {"charges": "-1/-2", "above_valence_band_eV": 4.75, "below_conduction_band_eV": 0.84}, {"charges": "-2/-3", "above_valence_band_eV": 5.56, "below_conduction_band_eV": 0.03}], "formation_energy_with_fermi_level_at_valence_band_top_eV": {"+1": -3.16, "0": 0.33, "-1": 4.64, "-2": 9.39, "-3": 14.96}, "formation_energy_with_fermi_level_in_mid_gap_eV": -0.37, "growth_for_these_energies": {"favours_the_defect": "most", "chemical_potentials_from_elements_at_0_K_eV": {"Mo": -0.34, "Ta": -3.82}, "in_equilibrium_with": ["solid Ba₂MoO₄ from Alexandria", "solid Ba₂MoO₅ (structure by analogy)"]}, "unpaired_electrons": {"+1": 0, "0": 1, "-1": 2, "-2": 3, "-3": 2}, "capture_of_a_carrier": {"charge_before": 0, "captures": "hole", "zero_phonon_line_eV": 3.49, "relaxation_energy_eV": 0.99, "mean_phonon_energy_meV": 70, "huang_rhys_factor": 14.1, "classical_barrier_to_nonradiative_capture_eV": 1.58, "emission_peak_if_radiative_eV": 2.5, "emission_width_at_300_K_eV": 0.66}}, "structure": {"cell": {"a": 6.095, "c": 16.528}, "sites": [["Ba", "2a", 0, 0, 0.25], ["Ba", "2b", 0, 0, 0], ["Ba", "4f", "1/3", "2/3", 0.1336], ["Ta", "4f", "1/3", "2/3", 0.6596], ["O", "6h", 0.4738, 0.046, 0.25], ["O", "12i", 0.1089, 0.3562, 0.6084]], "relaxed_in": "r²SCAN", "starting_structure": "a calculated one from the Materials Project"}, "ground_state": {"method": "r²SCAN", "program": "our DFT code", "energy_above_hull_meV_per_atom": 0, "magnetic_order": "none"}, "notes_on_the_results": {"notes": ["Aligned by the mean electrostatic potential, HSE06's valence-band top lies 0.73 eV below r²SCAN's, and its conduction-band bottom 0.30 eV above r²SCAN's, whose gap is 4.55 eV with the supercell's settings. These values leave out spin–orbit coupling, which hardly changes the ground state's gap. Unless it is said below, a deep level stays put while those edges move, so its depth changes by that edge's shift.", "At a charge of +1, it has 6 O at 1.80 to 2.11 Å, where Ta had 6 O at 1.89 to 2.15 Å. At a charge of 0, with one unpaired electron and 84% of the atoms' spin on one Mo, it has 6 O at 1.83 to 2.16 Å, where Ta had 6 O at 1.89 to 2.15 Å. At a charge of −1, with two unpaired electrons and 82% of the atoms' spin on one Mo, it has 6 O at 1.92 to 2.18 Å, where Ta had 6 O at 1.89 to 2.15 Å. At a charge of −2, with three unpaired electrons and 82% of the atoms' spin on one Mo, it has 6 O at 2.02 to 2.19 Å, where Ta had 6 O at 1.89 to 2.15 Å. At a charge of −3, with two unpaired electrons and 82% of the atoms' spin on one Mo, it has 6 O at 2.04 to 2.21 Å, where Ta had 6 O at 1.89 to 2.15 Å.", "At a charge of 0 the defect can capture a hole from the valence-band top, which frees 3.49 eV. The atoms then move, by 2.9 amu^½ Å in mass-weighted distance, and give 0.99 eV to phonons, so the emission peaks at 2.50 eV. Of that relaxation, 0.29 eV is the correction for the cell's size, mostly for the ions' polarisation beyond it. The motion and its forces are only those within the cell. By the forces that set off that motion, the phonons' mean energy is 70 meV, and so the Huang–Rhys factor is 14. That makes the band 0.62 eV wide at half its height in the cold, and 0.66 eV at 300 K. The two states' parabolas cross 1.6 eV up, which is the classical barrier to capture without light. Any error in HSE06's gap passes into these energies. Stiff modes rule the phonons' mean energy, so the Huang–Rhys factor is a lower bound. This isn't the light of a transition within Mo's own d or f shells, which wasn't calculated. The hole is taken from its band's edge, though by this method it first traps itself in this crystal, by 0.89 eV, which would lower the zero-phonon line by as much. In our tests in GaN, this method's emission peaks were 0.15 to 0.9 eV too low.", "Where Mo has a partly filled d or f shell, its levels are less sure, since r²SCAN misplaces such a shell. That near the conduction-band bottom, and at so high a charge, (−2/−3) may not lie in the gap at all, given the error of the correction for the cell's size.", "O₂ is taken as no richer than at 1000 K and 1 bar, and all else is at 0 K. With the Fermi level less than 3.16 eV above the valence-band top, or less than 0.95 eV below the conduction-band bottom, its energy is below zero, so it would form until it had pushed the Fermi level back.", "The level (−2/−3) lies inside r²SCAN's own conduction band, and would leave the gap if it moved with that edge to HSE06's. By this method, the last electron at a charge of −3 is bound hardly more deeply, if at all, than one that traps itself in the perfect crystal, which gains 0.61 eV with its self-interaction avoided. So it may belong or pass to the host, and that charge may not be stable. Each charge's spin was chosen at a k-point that splits degenerate levels, and in PBEsol unless another came close there, so a higher one may be the true one. Only the nearest neighbours are listed, so longer bonds may be left out. In such a compound of Ta, HSE06's gap may be too wide as well as too narrow, and the levels' depths err with it. The edges' error also passes into the formation energies of charged states, and of those with a shallow or localised carrier.", "The remaining notes are on the crystal's structure and ground state.", "The crystal's relaxation began in space group P2_1/c with 60 atoms in the primitive cell, and ended within 0.03 Å of the higher symmetry of space group P6_3/m."]}, "run_times": {"this_property": ["Our DFT code, HSE06 single point with band energies (30 atoms, 18 k-points, bands at 1 k-point): 2.2 min on 16 vCPUs (AMD EPYC).", "Our DFT code, r²SCAN single point with band energies (30 atoms, 50 k-points, bands at 4 k-points): 20 s on 4 vCPUs (AMD EPYC).", "Our DFT code, r²SCAN DFPT Γ-point phonons, permittivity and Born charges with their ground state (30 atoms, 32 k-points, further k-points of its own for the field's response): 2.1 min on 16 vCPUs (AMD EPYC).", "pydefect, finite-size charge corrections, 26 runs: 2 to 3 s each on 4 vCPUs (AMD EPYC), summing to 76 s.", "Its runs, timed or not, include those on the perfect crystal, and any on an element, but not those behind its hull of competing phases."]}}